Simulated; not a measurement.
{"compound": "Cr(C7H9O2)3", "formula": "C21H27CrO6", "g_per_mol": 427.4, "ligands_with_charges_guessed_from_their_bond_lengths": {"C7H9O2": "CC(=O)C1=C([O-])CCC1, bound by 2 O in the start"}, "crystal": "This packing is hypothetical. The start is the measured structure of Al(C7H9O2)3 (at 293 K, Perdih, 2012, doi:10.1107/S1600536812021848; COD 2234989), with its Al replaced by Cr. A real crystal of the compound, if there is one, may pack or join in another way, which would probably make it less volatile. As it's used here, it's in P2_1/c and is made of molecules, with 4 C21H27CrO6 in a primitive cell.", "method": "Plane-wave PAW DFT in VASP 6.6.1, at 520 eV, without spin–orbit coupling. rev-vdW-DF2 relaxed the crystal, with its cell and in its starting symmetry unless a mode at Γ proved clearly unstable, and the free molecule. r²SCAN-D4, r²SCAN+rVV10 and, in all but the dearest crystals, PBE0-D4 are single points on those structures. The compound is taken to stay this crystal and to evaporate whole: melting, other crystal forms, the loss of a ligand and decomposition weren't calculated, so a value doesn't show that it can be sublimed. Each molecule is in a cube that keeps it over 9 Å from its images, with a dipole correction. The crystal's k-mesh is 2×1×1 for its energies, in a primitive cell of 8.2×14.9×15.5 Å, and repeats over at least 10.5 Å for its relaxation. PBE0's exact exchange is cut off at 7 Å in both phases. No larger or smaller molecule was tried in the vapour. Its vibrations weren't calculated, so it has no vapour pressure, and the crystal's stability is untested.", "known_errors": ["In a check against measurements, rev-vdW-DF2 met our marks for enthalpies and temperatures, but missed our mark for changes between like compounds. They're mostly halides, carbonyls, cyclopentadienyls and β-diketonates, with no amide or alkoxide. Some vibrations, single points and gases' shapes were redone after its first scores.", "On 69 measured crystals the enthalpy's mean error was 13% in rev-vdW-DF2, 13% in r²SCAN-D4, 19% in r²SCAN+rVV10 and 11% in PBE0-D4, with biases of +8%, +3%, +17% and +3%. Part of that is the measurements', as two of one compound differ by 13% on average, in the 39 that have several. In rev-vdW-DF2 the change between 92 like pairs was off by 14 kJ/mol (81% of its mean size), with the right sign in 40 of the 53 changes of 10 kJ/mol or more.", "On 29, the kelvins at which a measured pressure is reached were off by 8%, 12%, 8% and 12%, in that order of methods, and the pressures by a mean 1.0, 1.6, 1.0 and 1.7 powers of ten. For the 16 metal-organics, hypothetical packings included, log10 of the calculated pressure over the measured one averaged +1.2, +1.9, +0.1 and +2.4, and 9 M(acac)3's entropies of sublimation were 12 to 20% too high, which r²SCAN+rVV10's high enthalpies offset.", "Hypothetical packings were off by 24% in 25 enthalpies and 15% in 6 temperatures, in rev-vdW-DF2. The worst temperature, ZrBr4's, was off by -44%.", "A second DFT program, our DFT code, repeated 44 early crystals' static energies on the same structures. It differed by a mean 1.5% in r²SCAN+rVV10, but was always lower in rev-vdW-DF2: by 4 to 7% for compounds with carbon, and by up to 18% for halides.", "In small crystals, 680 eV (six tested) or finer grids (five) moved the static energies by 0.6% at most. Another 3 Å on the least vacuum and the mesh's least repeat (eleven) moved them by up to 0.3%, or 2% in SbI3. A larger cell for the vibrations moved six crystals' entropies by up to 1.6%, and their lowest optical modes by up to 7%, but in 39 whose first cell had forces of over 0.04 eV/Å it moved the entropy by up to 6%, and in 17 of those a low mode by 10 to 58%. ", "For a random 30 early molecules of over 35 atoms, a longer search of the gas's shapes, from another seed, gained at most 0.6 kJ/mol (0.3% of the static energy). "], "spin": {"net_unpaired_electrons": "3", "about": "The lowest that was found in r²SCAN, for the molecule relaxed in each of its lower spins. It's held in both phases, with the crystal's molecules parallel.", "others_in_kJ_per_mol_above_it": {"1": 108}}, "sublimation": [{"change": "Cr(C7H9O2)3, crystal → Cr(C7H9O2)3, gas", "static_energy_kJ_per_mol": {"rev-vdW-DF2": 189.3, "r²SCAN-D4": 175.1, "r²SCAN+rVV10": 197.9, "PBE0-D4": 168.1, "range": "29.8 kJ/mol, 16% of their mean size"}, "enthalpy_at_298_K_kJ_per_mol_guessed_as_2RT_less": {"rev-vdW-DF2": 184.4, "r²SCAN-D4": 170.2, "r²SCAN+rVV10": 193.0, "PBE0-D4": 163.1, "range": "29.9 kJ/mol, 17% of their mean size"}}], "parts_of_the_first_static_energy_kJ_per_mol": {"parting_the_rigid_molecules_in_rev-vdW-DF2": 195.6, "their_relaxing_in_the_gas_in_rev-vdW-DF2": -6.3, "the_D4_term_of_r²SCAN-D4": 107.3, "the_D4_term_of_PBE0-D4": 180.5}, "in_rev-vdW-DF2": {"mean_bonds_Å": {"relaxed_crystal": {"Cr–O": 1.966}, "gas": {"Cr–O": 1.963}}, "crystal": {"density_g_per_cm3": 1.501, "short_contacts_between_molecules_Å": {"C···H": 2.49, "O···H": 2.28, "H···H": 2.14}, "space_group": "P2_1/c", "hall_symbol": "-P 2ybc", "cell_Å_and_degrees": [8.183, 15.492, 14.941, 90.0, 92.945, 90.0], "fractional_sites": "Cr 0.1425 0.6722 0.3388; O 0.1140 0.5470 0.3551; O 0.1711 0.7972 0.3222; O 0.0421 0.6647 0.2171; O 0.2394 0.6849 0.4611; O 0.9213 0.6892 0.3802; O 0.3639 0.6523 0.2969; C 0.1618 0.4998 0.4231; C 0.0592 0.8561 0.3227; C 0.1150 0.6517 0.1437; C 0.2774 0.6213 0.5134; C 0.8383 0.7588 0.3668; C 0.3945 0.6399 0.2144; C 0.2462 0.5329 0.4997; C 0.8938 0.8389 0.3362; C 0.2834 0.6364 0.1397; C 0.1263 0.4047 0.4150; C 0.1151 0.9478 0.3124; C 0.0101 0.6556 0.0584; C 0.3623 0.6362 0.6044; C 0.6619 0.7653 0.3911; C 0.5680 0.6302 0.1847; C 0.3112 0.4815 0.5802; C 0.7576 0.9049 0.3380; C 0.3731 0.6201 0.0552; C 0.4257 0.5460 0.6315; C 0.6027 0.8482 0.3434; C 0.5427 0.5880 0.0918; H 0.0162 0.3938 0.3711; H 0.1117 0.3746 0.4808; H 0.2290 0.3721 0.3832; H 0.2453 0.9491 0.2983; H 0.0980 0.9836 0.3753; H 0.0424 0.9823 0.2595; H 0.0127 0.5935 0.0221; H 0.0587 0.7048 0.0136; H 0.8835 0.6713 0.0732; H 0.2725 0.6616 0.6509; H 0.4585 0.6859 0.6009; H 0.6596 0.7710 0.4651; H 0.5893 0.7079 0.3719; H 0.6475 0.5941 0.2332; H 0.6226 0.6956 0.1803; H 0.3788 0.4232 0.5615; H 0.2108 0.4593 0.6213; H 0.7520 0.9486 0.2796; H 0.7732 0.9471 0.3980; H 0.3115 0.5719 0.0107; H 0.3825 0.6797 0.0150; H 0.4317 0.5356 0.7044; H 0.5504 0.5373 0.6088; H 0.5022 0.8798 0.3769; H 0.5551 0.8316 0.2751; H 0.6414 0.6025 0.0467; H 0.5389 0.5173 0.1000"}, "gas": {"Cr(C7H9O2)3": {"search": "The learned potential OrbMol-v2 relaxed 16 shaken starts, with any groups turned, and no other isomer tried. DFT relaxed the shape that it has in the crystal's start, and the potential's lowest. They ended within 0.3 kJ/mol.", "ligand_atoms_at_bonding_distance": "Cr has 6 O", "dipole_D_in_r²SCAN": 0.48, "structure_Å": "Cr -0.010 0.032 -0.053; O -1.677 -0.993 -0.164; O 1.709 0.969 0.070; O 0.802 -1.189 -1.358; O -0.780 1.316 1.216; O -0.618 1.157 -1.544; O 0.531 -1.087 1.471; C -2.755 -0.815 0.519; C 2.150 1.903 -0.699; C 1.436 -2.284 -1.117; C -1.944 1.186 1.732; C 0.120 2.034 -2.112; C 1.178 -2.183 1.345; C -2.916 0.203 1.470; C 1.431 2.426 -1.784; C 1.627 -2.811 0.169; C -3.880 -1.777 0.246; C 3.521 2.436 -0.377; C 1.986 -3.009 -2.318; C -2.470 2.183 2.742; C -0.391 2.853 -3.278; C 1.604 -2.984 2.558; C -4.159 0.474 2.290; C 1.887 3.533 -2.711; C 2.383 -4.076 0.514; C -3.655 1.443 3.386; C 0.892 3.436 -3.892; C 1.947 -4.363 1.971; H -3.603 -2.452 -0.573; H -4.803 -1.235 -0.016; H -4.104 -2.371 1.147; H 3.906 1.952 0.529; H 3.489 3.527 -0.227; H 4.214 2.249 -1.214; H 1.515 -4.001 -2.416; H 3.069 -3.179 -2.208; H 1.793 -2.426 -3.226; H -2.799 3.086 2.193; H -1.686 2.498 3.444; H -1.053 3.645 -2.878; H -0.996 2.243 -3.965; H 0.822 -2.992 3.332; H 2.491 -2.491 2.998; H -4.607 -0.435 2.723; H -4.948 0.955 1.678; H 2.931 3.423 -3.046; H 1.815 4.523 -2.220; H 2.155 -4.921 -0.155; H 3.479 -3.917 0.460; H -4.440 2.119 3.754; H -3.289 0.857 4.244; H 0.732 4.400 -4.396; H 1.287 2.730 -4.639; H 2.713 -4.901 2.548; H 1.039 -4.986 1.959"}}}, "run_times": ["r²SCAN single point on a molecule, to choose its spin, in VASP, 5 runs (55 atoms): 221 to 660 s each on 16 vCPUs (AMD EPYC, Intel Xeon).", "rev-vdW-DF2 relaxation of a molecule in VASP, 3 runs (55 atoms): 1,862 to 6,564 s each on 16 vCPUs (AMD EPYC).", "rev-vdW-DF2 relaxation of a crystal and its cell in VASP (220 atoms): 4,790 s on 32 vCPUs (AMD EPYC).", "single points on a crystal, up to r²SCAN+rVV10, in VASP (220 atoms): 3,273 s on 32 vCPUs (AMD EPYC).", "single points on a crystal, up to PBE0, in VASP (220 atoms): 7,005 s on 32 vCPUs (AMD EPYC).", "rev-vdW-DF2 single point on a molecule in its crystal's shape, in VASP (55 atoms): 3,715 s on 16 vCPUs (AMD EPYC).", "a search of a molecule's shapes, with the learned potential OrbMol-v2 (55 atoms): 96 s on 8 vCPUs (AMD EPYC).", "single points on a molecule, up to r²SCAN+rVV10, in VASP (55 atoms): 11,842 s on 16 vCPUs (AMD EPYC).", "single points on a molecule, up to PBE0, in VASP (55 atoms): 10,009 s on 16 vCPUs (AMD EPYC)."]}